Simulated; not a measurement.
{"formula": "Ba2In5As5", "space_group": "Pnma", "property": "spin–orbit splittings at the band edges", "method": {"name": "r²SCAN with spin–orbit coupling", "program": "dft", "known_error": "In our tests on 11 semiconductors with no atom heavier than tellurium, r²SCAN's split-off energies were typically 5% under the measured ones (in Carrier and Wei, arXiv:cond-mat/0403409), while its gaps are usually too narrow, and its spin splittings have had only one test against measurement (Sakano et al., arXiv:1205.3005)."}, "notes": ["The bands, and so the gap, were made self-consistent with spin–orbit coupling, with no atom moved.", "The crystal has an inversion, which with time reversal keeps every level twofold, so no band's spins are split."], "caution": "The crystal's structure or ground state is in some doubt; see the notes after the results.", "structure": {"cell": {"a": 17.584, "b": 4.295, "c": 18.008}, "sites": [["Ba", "4c", 0.0204, 0.25, 0.1213], ["Ba", "4c", 0.0423, 0.25, 0.631], ["In", "4c", 0.1577, 0.25, 0.312], ["In", "4c", 0.173, 0.25, 0.9418], ["In", "4c", 0.2894, 0.25, 0.6271], ["In", "4c", 0.3115, 0.25, 0.2791], ["In", "4c", 0.3291, 0.25, 0.9721], ["As", "4c", 0.0821, 0.25, 0.4429], ["As", "4c", 0.1036, 0.25, 0.8094], ["As", "4c", 0.3042, 0.25, 0.1259], ["As", "4c", 0.3861, 0.25, 0.5119], ["As", "4c", 0.3935, 0.25, 0.7367]], "relaxed_in": "r²SCAN+rVV10", "starting_structure": "a measured one from the Crystallography Open Database"}, "values": {"r²SCAN_gap_without_the_coupling_eV": 0.42, "r²SCAN_gap_with_the_coupling_eV": 0.42, "valence_top_at": "Γ", "conduction_bottom_at": "Γ", "valence_spin_splitting_meV": 0, "valence_spin_splitting_coefficient_α_eV_Å": 0, "conduction_spin_splitting_meV": 0, "conduction_spin_splitting_coefficient_α_eV_Å": 0}, "ground_state": {"method": "r²SCAN+rVV10", "program": "dft", "energy_above_hull_meV_per_atom": 0, "magnetic_order": "none"}, "notes_on_the_results": {"notes": ["Without the coupling, neither edge is a threefold level that lies clear of the other bands, so no split-off energy is given.", "The remaining notes are on the crystal's structure and ground state.", "In r²SCAN+rVV10, a gap as narrow as this crystal's is often half the real one, or less."]}, "run_times": {"this_property": ["r²SCAN single point (48 atoms, 8 k-points): 2.1 min on 4 vCPUs (AMD EPYC).", "r²SCAN single point (48 atoms, 32 k-points): 49 s on 16 vCPUs (AMD EPYC).", "r²SCAN single point with band energies, 2 runs (48 atoms, 16 k-points): 44 s (bands at 7 k-points) and 6.5 min (bands at 84 k-points) on 16 vCPUs (AMD EPYC).", "r²SCAN+SOC single point with band energies (48 atoms, 20 k-points, with a search for the band edges): 8.1 h on 16 vCPUs (AMD EPYC).", "Together these used 133 vCPU-hours."]}}